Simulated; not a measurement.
{"formula": "Fr2LaAgBr6", "space_group": "Fm-3m", "property": "relaxed structure and formation energy", "method": {"name": "r²SCAN+rVV10", "program": "dft", "known_error": "On compounds with a large volume per atom in our tests, it missed measured formation enthalpies by 0.06 eV per atom and volumes by 1.7% on average."}, "notes": ["A learned potential took the relaxation's first steps, and DFT finished it. No distortion of lower symmetry was looked for, except any that an order of spins or orbitals brings, so the crystal may be unstable against one.", "The values with spin–orbit coupling rest on a further run, with no atom moved. All the others leave it out.", "The hull is built from a list of measured and predicted phases of these elements, in the same method. Most of those were relaxed by a learned potential and then loosely by DFT, which in a few left the potential's cell as it was.", "Our list of phases has no other structure of this formula, so none was compared.", "Nearly all the compounds of Fr from which the hull is built are copies of like elements' compounds, so a missing competing phase is likelier than usual.", "Francium has no stable isotope, so this crystal is radioactive.", "r²SCAN+rVV10 puts Cu's and Ag's filled d levels too high, so such a compound's gap is typically 1 to 2 eV too narrow, and can close.", "With spin–orbit coupling a gap in r²SCAN+rVV10 is usually too narrow, so it needn't be nearer the real one than the gap without."], "values": {"formation_energy_eV_per_atom": -1.819, "energy_above_hull_meV_per_atom": 11, "band_gap_eV": 3.74, "gap_is_direct": false, "least_direct_gap_eV": 3.76, "density_g_per_cm3": 5.21, "volume_Å3_per_atom": 37.38, "magnetic_order": "none", "formation_energy_with_spin_orbit_eV_per_atom": -1.816, "band_gap_with_spin_orbit_eV": 3.62, "least_direct_gap_with_spin_orbit_eV": 3.62, "dimensions_of_bonding": 3, "is_polar": false, "nearest_neighbours_Å": {"Ag–Br": 2.81, "La–Br": 2.9, "Fr–Br": 4.04}, "neighbours": {"Fr": "12 Br at 4.04 Å [FrBr₁₂ cuboctahedron]", "Ag": "6 Br at 2.81 Å [AgBr₆ octahedron]", "La": "6 Br at 2.90 Å [LaBr₆ octahedron]", "Br": "1 Ag at 2.81 Å, 1 La at 2.90 Å and 4 Fr at 4.04 Å"}, "lowest_mixture_of_other_formulas": [{"formula": "Fr2LaBr5", "space_group": "Pnma", "share_of_atoms": 0.8, "formation_energy_eV_per_atom": -2.179, "structure_is_by_analogy": true}, {"formula": "AgBr", "space_group": "Fm-3m", "share_of_atoms": 0.2, "formation_energy_eV_per_atom": -0.436, "structure_is_from": "the Materials Project"}], "energy_above_that_mixture_meV_per_atom": 11}, "structure": {"cell": {"a": 11.434}, "sites": [["Fr", "8c", 0.25, 0.25, 0.25], ["Ag", "4a", 0, 0, 0], ["La", "4b", 0.5, 0.5, 0.5], ["Br", "24e", 0.246, 0, 0]], "relaxed_in": "r²SCAN+rVV10", "before_relaxation": {"source": "a guess, made by putting other elements into another crystal's structure, with its cell estimated from like compounds, by learned potentials and a fit to DFT's volumes", "space_group": "Fm-3m", "cell": {"a": 11.64}, "sites": [["Fr", "8c", 0.25, 0.25, 0.25], ["Ag", "4a", 0, 0, 0], ["La", "4b", 0.5, 0.5, 0.5], ["Br", "24e", 0.2467, 0, 0]]}}, "notes_on_the_results": {"notes": ["Through its 6 Br, Ag shares corners with 6 La. Through its 6 Br, La shares corners with 6 Ag. That count leaves out Fr.", "The formation energy is relative to bcc Fr (a calculated form, as the solid has never been made), fcc Ag, double hcp La and solid Br₂.", "The relaxed crystal is itself among the listed phases, one built by analogy with a form of Cs₂AgCeBr₆.", "No moments survive from a start with parallel spins.", "The band gap is indirect, from L to Γ. The least direct gap lies at L."]}, "run_times": {"relaxation_and_ground_state": ["The learned potential PET-MAD, first guess at the structure, which DFT may not use (10 atoms): 10 s on 4 vCPUs (Intel Xeon).", "r²SCAN+rVV10 single point, 2 runs (10 atoms): 15 s (16 k-points) and 42 s (3×3×3 k-mesh, spin-polarised) on 4 vCPUs (Intel Xeon).", "r²SCAN+rVV10 relaxation (10 atoms, 3×3×3 k-mesh, 5 steps): 77 s on 4 vCPUs (Intel Xeon).", "r²SCAN+rVV10 relaxation (10 atoms, 5×5×5 k-mesh, 2 steps): 19 s on 16 vCPUs (Intel Xeon).", "r²SCAN+rVV10 single point with band energies, 3 runs (10 atoms, 3×3×3 k-mesh): from 24 s (bands at 22 k-points) to 32 s (bands at 13 k-points) on 4 vCPUs (Intel Xeon), summing to 80 s.", "r²SCAN+rVV10+SOC single point with band energies, 2 runs (10 atoms, 16 k-points): 31 s (bands at 8 k-points) and 81 s (with a search for the band edges over many further k-points) on 16 vCPUs (Intel Xeon).", "Together these used 50 vCPU-minutes."]}}